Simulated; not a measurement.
{"formula": "CdS", "space_group": "F-43m", "property": "lattice thermal conductivity", "of": {"temperature_K": 300}, "method": {"name": "the phonons' Boltzmann equation with three-phonon, four-phonon and isotope scattering, and wave-like tunnelling between branches, on forces from r²SCAN", "program": "The DFT code, phono3py 4.13 and FourPhonon 1.3, with our own scripts for the force constants", "known_error": "In our test of r²SCAN near 300 K on 44 crystals that are bonded in three dimensions, it lay typically 13% above single crystals' measured values and 50% above polycrystals', and one in ten was off by a factor of 2."}, "notes": ["The conductivity is a mean over directions, for the perfect lattice as it is at 0 K, whether or not that survives to this temperature.", "The force constants were fitted to the forces in 76 randomly displaced supercells, with Born charges found by perturbation theory with r²SCAN.", "The strongest bonds set the cubic forces' share, which says little of a loosely held atom.", "The carriers' medians are weighted by the heat that each mode carries, and that of the free path needn't be the product of the other two. These medians follow whichever modes still carry the heat, so more scattering can raise them.", "Branches are counted from the lowest at each wavevector.", "The phonons' mesh has 9,261 wavevectors, and a listed mode's share of the heat is that of all its equivalent wavevectors together. The modes nearest Γ also stand for the longer waves that the mesh misses, so their shares, and those of the lowest frequencies, depend on the mesh. The four-phonon rates are sampled at random, so the lifetime and share of a mode that is scattered mostly that way can be far off.", "Tunnelling between branches is in the conductivity, and is left out of the shares of the heat and of the medians. Tunnelling isn't calculated again for any figure in grains, with one isotope or without four-phonon scattering.", "The grains' walls are taken to scatter every phonon.", "Wavevectors q are in the reciprocal axes of the conventional cell.", "The remaining notes are on the crystal's structure and ground state.", "The gap in r²SCAN is typically 20 to 30% too narrow, by our tests."], "structure": {"cell": {"a": 5.878}, "sites": [["Cd", "4a", 0, 0, 0], ["S", "4c", 0.25, 0.25, 0.25]], "relaxed_in": "r²SCAN", "starting_structure": "a measured one from the Crystallography Open Database"}, "values": {"conductivity_W_per_m_K": 15, "isotopically_pure_conductivity_W_per_m_K": 16, "conductivity_in_100_nm_grains_W_per_m_K": 6.3, "lattice_thermal_diffusivity_mm2_per_s": 9.8, "isochoric_heat_capacity_MJ_per_m3_K": 1.52, "heat_carriers": {"median_free_path_nm": 170, "median_speed_km_per_s": 1.9, "median_lifetime_ps": 78, "percent_of_heat_capacity_that_carries_half_the_heat": 1.3}, "frequency_below_which_heat_is_carried_cm-1": {"50%": 37, "90%": 71}, "percent_of_heat_by_frequency_cm-1": {"0 to 40": 55, "40 to 60": 26, "60 to 80": 11, "80 to 100": 2, "100 to 120": 2, "over 120": 4}, "percent_of_heat_by_branch": {"1": 24, "2": 37, "3": 37, "4": 1, "5": 1, "6": 0}, "modes_that_carry_the_most_heat": [{"branch": 3, "at": "q = (1/21, 1/21, 1/21)", "equivalent_wavevectors": 8, "frequency_cm-1": 22, "speed_km_per_s": 4.6, "lifetime_ps": 320, "percent_of_heat": 5.9}, {"branch": 3, "at": "q = (1/7, 1/21, 1/21)", "equivalent_wavevectors": 24, "frequency_cm-1": 37, "speed_km_per_s": 4.2, "lifetime_ps": 160, "percent_of_heat": 5.2}, {"branch": 3, "at": "q = (2/21, 2/21, 0)", "equivalent_wavevectors": 12, "frequency_cm-1": 32, "speed_km_per_s": 4.1, "lifetime_ps": 270, "percent_of_heat": 4.5}, {"branch": 3, "at": "q = (2/21, 0, 0)", "equivalent_wavevectors": 6, "frequency_cm-1": 21, "speed_km_per_s": 4.0, "lifetime_ps": 470, "percent_of_heat": 4.5}, {"branch": 2, "at": "q = (1/7, 1/7, 1/21)", "equivalent_wavevectors": 24, "frequency_cm-1": 26, "speed_km_per_s": 2.6, "lifetime_ps": 210, "percent_of_heat": 2.4}, {"branch": 2, "at": "q = (5/21, 1/7, 1/21)", "equivalent_wavevectors": 48, "frequency_cm-1": 34, "speed_km_per_s": 2.1, "lifetime_ps": 110, "percent_of_heat": 1.6}, {"branch": 2, "at": "q = (4/21, 2/21, 0)", "equivalent_wavevectors": 24, "frequency_cm-1": 28, "speed_km_per_s": 2.1, "lifetime_ps": 200, "percent_of_heat": 1.5}, {"branch": 3, "at": "q = (1/7, 1/7, 1/21)", "equivalent_wavevectors": 24, "frequency_cm-1": 50, "speed_km_per_s": 4.1, "lifetime_ps": 53, "percent_of_heat": 1.5}], "heat_capacity_weighted_anharmonic_linewidth_percent_of_frequency": 0.8, "cubic_forces_at_classical_thermal_displacements_percent_of_harmonic": 24, "four_phonon_percent_of_heat_carrying_phonons_scattering": 33, "tunnelling_percent_of_conductivity": 1}, "measured": ["Measured on CdS (P63mc): thermal conductivity 0.2 W/(cm K) (300 K).", "Measured on CdS (P63mc): thermal conductivity 20 W/(m K) (300 K, approximate)."], "ground_state": {"method": "r²SCAN", "program": "dft", "energy_above_hull_meV_per_atom": 0, "magnetic_order": "none"}, "notes_on_the_results": {"notes": ["The conductivity would be 60% higher without four-phonon scattering, and 2% lower in the relaxation-time approximation.", "Our own correction for the longest sound waves, which phono3py's mesh samples poorly, gives 9% of the conductivity.", "A separate calculation of its harmonic spectrum, by frozen waves, found no imaginary mode at its own wavevectors."]}, "run_times": {"this_property": ["Drawing of randomly displaced supercells: 1 s on 4 vCPUs (AMD EPYC).", "r²SCAN single point, 70 runs: from 8 s (16 atoms, 12 k-points) to 27 s (32 atoms, 9 k-points) on 4 vCPUs (AMD EPYC), summing to 20 min.", "r²SCAN single point, 10 runs: from 6 s (26 atoms, 18 k-points) to 26 s (30 atoms, 32 k-points) on 16 vCPUs, summing to 3.0 min.", "r²SCAN DFPT permittivity and Born charges with their ground state (2 atoms, 7×7×7 k-mesh, 8×8×8 k-mesh for the field's response in a reduced basis): 16 s on 4 vCPUs (AMD EPYC).", "phono3py and FourPhonon, phonon Boltzmann transport with three-phonon scattering and randomly sampled four-phonon processes, after a fit of force constants to given forces (2 atoms, 9,261 three-phonon q-points): 1.7 min on 16 vCPUs (AMD EPYC).", "Together these used 2.6 vCPU-hours."]}}